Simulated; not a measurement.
{"what": "Modifying a surface, as before an etch: added F, on bare diamond(100), with symmetric dimers (2×1)", "coverage": "4 F atoms in the cell, which is 4.0 per nm², or 1/4 for each (1×1) cell of the unreconstructed face", "series": "The coverage changes, through 2, 4, 8, 12, 16, 20 and 24 in the cell.", "method": "Plane-wave PAW DFT in our DFT code, with a smooth cutoff centred on 570 eV, a Γ-centred 3×3 mesh, a dipole correction, and Gaussian smearing of 0.02 eV, extrapolated to zero. Slabs and gases were relaxed in r²SCAN+rVV10. RPBE, rev-vdW-DF2 and HSE06 are single points on the r²SCAN+rVV10 structures and lattice, and of those only rev-vdW-DF2 has dispersion. The cell keeps the untreated lattice, so a modified layer can be strained. Energies have no zero-point, thermal or spin–orbit terms, and none is a barrier. Each slab's energy had a search for lower electronic states, spin-polarised ones included (a lighter one in HSE06). Each gas is the lowest of a few shapes, in each functional's own lowest spin, which needn't be the measured ground state.", "starting_surface": "C₁₂₈H₁₆, over 101.2 Å². The slab was cut from the bulk crystal, with 8 atomic layers and a back of H-ended dimers. The lowest 3 layers and their H are held. In r²SCAN+rVV10 this slab is slightly lower with weak magnetic moments, which may be an artefact of the functional.", "search": "Basin hopping with short anneals, on the learned potentials PET-MAD-XS and PET-MAD-S (1.6), which have no spin, tried 5,374 structures, with the added atoms on the surface, in its bonds and beneath it. The lowest structures with other added elements were also tried here, first on a learned potential. The surface's own atoms could move, but none was added or lost. A structure didn't count if a molecule had come off, if two like added atoms had bonded, if one lay among the held atoms, or if it stood over 6 Å above the starting top. DFT calculated 5 of them and relaxed 5, with PET-MAD-S choosing the optimiser's steps. The lowest in this cell needn't be the real surface's form, nor one that it can reach.", "known_errors": "This kind's check against measurements passed for structures, and missed for energies and levels. In r²SCAN+rVV10, 25 bond lengths of adatoms on metals, Si and Ge were off by a mean 1.3% (0.03 Å), and the commonest site was right in all 30 layers, though for I on Ni(100) the lowest structure was a rebuilt one, and not the measured overlayer. It overbound H, O, Cl and I on metals by a mean 12% of the bond to the free atom (0.41 eV in 14 cases, against a mark of 8%), and by 28% in the four with a halogen. On those 14, rev-vdW-DF2 erred by 12% and RPBE by 5%. They take the lowest calculated coverage, which can be below the measured one. In r²SCAN+rVV10, eight changes of a work function, ionisation energy or electron affinity were off by a mean 38% (0.51 eV, against a mark of 25%), and 11 of 12 measured signs were right. The largest error was 87% (2.6 eV), for O on diamond, where the search found a rebuilt layer that the real surface needn't have. No binding energy was checked on a semiconductor. Against nine measured enthalpies of reactions among main-group gases, the bare electronic energies were off by a mean 2% (0.16 eV) in r²SCAN+rVV10, 8% in RPBE, 5% in rev-vdW-DF2 and 2% in HSE06. Against four of tungsten's fluorides, which also lack spin–orbit coupling, r²SCAN+rVV10 overbound by a mean 7% (0.9 eV). Removal energies haven't been checked against measurements, and aren't etch rates. They can jump by several eV between coverages, with how well the hole heals. Of about 1,600 whose remaining atoms another calculation also reached, a fifth were over 10% lower with the rest in its lowest known form. RPBE's removal energies can be far below the others'. In one test each on Si, TiN and HfO₂, relaxing the slabs in RPBE at its own volume raised them by 1, 5 and 19% (up to 0.65 eV), which closed under a fifth of that difference. A second search, twice as hard and from another seed, ended over 0.05 eV a cell above or below the first in 3 of 78 plain overlayers, and in 33 of 76 rebuilt layers. Those 33 differed by a median 3% of the mean reaction energy (0.04 eV), and four by over 10%. On the same structures and one k-point, VASP differed from our DFT code by a mean 0.7% in both 173 reaction energies (0.01 eV) and 100 removal energies (0.03 eV).", "lowest_structure_in_r²SCAN+rVV10": "The added atoms lie on the surface, and break none of its back bonds.", "reaction_energies_eV (negative is downhill)": [{"reaction": "1/2 F₂(g) → F(surface)", "mean_from_the_starting_surface": {"r²SCAN+rVV10": -3.97, "RPBE": -3.49, "rev-vdW-DF2": -3.77, "HSE06": -3.92}, "methods_on_its_sign": "they agree", "mean_from_2_to_4_in_the_cell": {"r²SCAN+rVV10": -3.97, "RPBE": -3.49, "rev-vdW-DF2": -3.77, "HSE06": -3.92}}, {"reaction": "F(g) → F(surface)", "mean_from_the_starting_surface": {"r²SCAN+rVV10": -4.84, "RPBE": -4.47, "rev-vdW-DF2": -4.95, "HSE06": -4.7}, "methods_on_its_sign": "they agree"}, {"reaction": "HF(g) → F(surface) + 1/2 H₂(g)", "mean_from_the_starting_surface": {"r²SCAN+rVV10": -1.16, "RPBE": -0.8, "rev-vdW-DF2": -1.06, "HSE06": -1.02}, "methods_on_its_sign": "they agree"}], "taking_off_an_atom": {"about": "The energy to take one atom of the surface into the gas, alone or with ligands from within 5 Å. PET-MAD-S ranked up to 12 unlike atoms that have enough within that reach, mostly with only their own and the nearest others, and DFT relaxed what the easiest of those left behind. That had no further search, so each value is an upper bound on its reaction's energy in this cell. A lone atom was taken from a modified site. Bonds and moves are net changes, since a like atom can drop into the hole. Only these products were tried.", "from_this_surface": [{"leaves_as": "CF(g)", "its_unpaired_electrons_in_r²SCAN+rVV10": 1, "energy_eV": {"r²SCAN+rVV10": 8.27, "RPBE": 7.68, "rev-vdW-DF2": 8.53, "HSE06": 8.57}, "methods_on_the_sign": "they agree", "bonds_cut": {"C–C": 3}, "its_ligands": "It had 1 of its 1 ligand already.", "atoms_tried": 5, "largest_move_of_the_rest_Å": 0.74, "doubts": ["Some of these results are doubtful; see the notes after them."], "notes_on_the_results": {"doubts": ["In r²SCAN+rVV10 the program warned of: unconfirmed state.", "In RPBE the program warned of: unconfirmed state.", "In rev-vdW-DF2 the program warned of: unconfirmed state."]}}, {"leaves_as": "CF₂(g)", "its_unpaired_electrons_in_r²SCAN+rVV10": 0, "energy_eV": {"r²SCAN+rVV10": 8.18, "RPBE": 7.35, "rev-vdW-DF2": 8.34, "HSE06": 8.44}, "methods_on_the_sign": "they agree", "bonds_cut": {"C–C": 3, "C–F": 1}, "its_ligands": "It had 1 of its 2 ligands, and took 1 from other atoms.", "atoms_tried": 5, "largest_move_of_the_rest_Å": 0.43, "doubts": ["Some of these results are doubtful; see the notes after them."], "notes_on_the_results": {"doubts": ["In r²SCAN+rVV10 the program warned of: unconfirmed state.", "In RPBE the program warned of: unconfirmed state.", "In rev-vdW-DF2 the program warned of: unconfirmed state."]}}], "from_the_starting_surface": [{"leaves_as": "C(g)", "its_unpaired_electrons_in_r²SCAN+rVV10": 2, "energy_eV": {"r²SCAN+rVV10": 9.87, "RPBE": 9.75, "rev-vdW-DF2": 10.45, "HSE06": 10.34}, "methods_on_the_sign": "they agree", "bonds_cut": {"C–C": 3}, "atoms_tried": 3, "largest_move_of_the_rest_Å": 0.55, "doubts": ["Some of these results are doubtful; see the notes after them."], "notes_on_the_results": {"doubts": ["In r²SCAN+rVV10 the program warned of: unconfirmed state.", "In RPBE the program warned of: unconfirmed state.", "In rev-vdW-DF2 the program warned of: unconfirmed state."]}}]}, "the_modified_layer": {"about": "All in r²SCAN+rVV10, as means over each group. For the surface's own atoms, two numbers are the values before and after the modification. Bonds are judged by distance. A back bond joins two of the starting surface's atoms, other than H and terminal groups, and counts as broken once it's 25% longer or another atom has gone into it. ICOHP (more negative for a stronger covalent bond, and not a bond energy) and the bond order ICOBI come from our DFT code's own, still provisional projection, and compare only between bonds of the same elements. Bader's charges are left out where their basins are in doubt. Löwdin's depend on the projection, and show only trends.", "added_atoms": [{"atoms": "4 F, bonded to 1 C", "height_over_those_Å": 1.26, "Bader_charge_e": -0.67, "Löwdin_charge_e": -0.25, "F–C": {"length_Å": 1.363, "ICOHP_eV": -12.45, "ICOBI": 0.9}}], "lowest_and_highest_added_atom_over_the_starting_top_Å": [1.34, 1.37], "mean_distance_to_the_nearest_like_added_atom_Å": {"F": 2.67}, "the_surface's_atoms": [{"atoms": "4 C, bonded to 1 F of the added atoms", "rise_Å": 0.1, "Bader_charge_e": [-0.04, 0.63], "change_of_Löwdin_charge_e": 0.32, "size_of_the_Hirshfeld_moment_μB": [0.26, 0.01], "back_bonds_an_atom": {"before": 3.0, "kept": 3.0}, "kept_back_bonds": {"to": "C", "length_Å": [1.469, 1.558], "ICOHP_eV": [-12.84, -10.37], "ICOBI": [1.185, 0.923]}}], "broken_back_bonds_in_the_cell": 0, "the_cell's_net_and_summed_absolute_moments_μB": {"before": [0.0, 4.2], "after": [-0.0, 3.1]}}, "levels_eV": {"about": "The edges are the highest filled and lowest empty levels on the mesh, from the vacuum over the top face. The whole slab's are often states of its untreated back. They are a thin slab's, which may be surface states, and aren't the bulk's ionisation energy or electron affinity.", "edges": {"r²SCAN+rVV10": {"before": {"whole_slab": [-5.97, -4.09]}, "after": {"whole_slab": [-6.58, -4.46]}}, "HSE06": {"before": {"whole_slab": [-6.35, -3.8]}, "after": {"whole_slab": [-7.02, -4.16]}}}, "rise_of_the_vacuum_level_over_the_held_atoms'_potential": {"r²SCAN+rVV10": 0.54, "RPBE": 0.48, "rev-vdW-DF2": 0.47, "HSE06": 0.58}}, "other_structures": {"others_that_r²SCAN+rVV10_relaxed_to_within_0.01_to_0.2_eV_a_cell": 2, "some_with_other_sites_or_bonds (which needn't be the next lowest)": [{"r²SCAN+rVV10_energy_above_this_one_eV_a_cell": 1.58, "added_atoms": "4 F bonded to 1 C. Broken bonds of the surface's own: 2. New ones: 2."}]}, "structure": {"about": "Relaxed in r²SCAN+rVV10, in Cartesian Å, and without its 64 deepest atoms.", "cell": [[10.062, 0.0, 0.0], [0.0, 10.062, 0.0], [0.0, 0.0, 27.0]], "added": ["F 7.55 3.86 10.40", "F 2.52 8.89 10.40", "F 7.55 1.19 10.37", "F 2.52 6.22 10.37"], "others": ["C 7.55 3.35 9.13", "C 2.52 8.38 9.13", "C 7.55 1.72 9.12", "C 2.52 6.76 9.12", "C 2.52 3.23 9.03", "C 7.55 8.26 9.03", "C 10.05 3.23 9.02", "C 5.04 3.23 9.02", "C 0.01 8.26 9.02", "C 5.02 8.26 9.02", "C 7.55 6.87 9.01", "C 2.52 1.84 9.01", "C 10.05 1.84 9.00", "C 5.04 1.84 9.00", "C 5.02 6.87 9.00", "C 0.01 6.87 9.00", "C 1.26 3.71 8.35", "C 3.78 3.71 8.35", "C 6.29 8.74 8.35", "C 8.81 8.74 8.35", "C 6.30 3.71 8.34", "C 8.79 3.71 8.34", "C 3.76 8.75 8.34", "C 1.27 8.75 8.33", "C 6.29 6.41 8.32", "C 8.81 6.41 8.32", "C 3.78 1.37 8.32", "C 1.26 1.37 8.32", "C 6.30 1.37 8.31", "C 8.79 1.37 8.31", "C 1.27 6.40 8.31", "C 3.76 6.40 8.31", "C 6.29 5.05 7.53", "C 8.80 5.05 7.53", "C 3.77 5.04 7.53", "C 1.26 0.02 7.53", "C 1.26 5.04 7.53", "C 3.77 0.02 7.53", "C 6.29 0.01 7.53", "C 8.80 0.01 7.53", "C 6.32 2.56 7.30", "C 8.78 2.56 7.30", "C 3.75 7.60 7.30", "C 1.29 7.60 7.30", "C 3.78 2.57 7.28", "C 6.29 7.60 7.28", "C 1.26 2.57 7.28", "C 8.81 7.60 7.28", "C 5.03 5.04 6.59", "C 0.00 5.04 6.59", "C 5.03 0.01 6.59", "C 0.00 0.01 6.59", "C 7.55 5.05 6.59", "C 2.52 0.02 6.59", "C 2.52 5.04 6.59", "C 7.55 0.01 6.59", "C 5.04 2.56 6.45", "C 10.05 2.56 6.45", "C 5.02 7.59 6.45", "C 0.01 7.59 6.45", "C 2.52 2.56 6.44", "C 7.55 7.59 6.44", "C 7.55 2.56 6.44", "C 2.52 7.59 6.44", "C 5.03 6.29 5.68", "C 5.03 1.26 5.68", "C 0.00 6.29 5.68", "C 10.06 1.26 5.68", "C 7.55 6.29 5.68", "C 2.52 1.26 5.68", "C 2.52 6.29 5.68", "C 7.55 1.26 5.68", "C 5.04 3.82 5.57", "C 10.06 3.82 5.57", "C 5.03 8.85 5.57", "C 0.00 8.85 5.57", "C 2.52 3.82 5.56", "C 7.55 3.82 5.56", "C 7.55 8.85 5.56", "C 2.52 8.85 5.56"]}, "run_times": ["r²SCAN+rVV10 relaxation of the starting surface in our DFT code, with other functionals' single points (144 atoms): 2,129 s on 16 vCPUs (AMD EPYC).", "r²SCAN+rVV10 relaxations of a gas in our DFT code, with other functionals' single points, 7 runs (1 to 3 atoms): 29 to 1,851 s each on 8 vCPUs (AMD EPYC).", "relaxations with the treatment undone, on the learned potential PET-MAD-S (1.6): 55 s on 16 vCPUs (AMD EPYC).", "r²SCAN+rVV10 relaxations of the surfaces that products leave behind, in our DFT code, with other functionals' single points, 2 runs (143 to 145 atoms): 2,890 to 13,648 s each on 16 vCPUs (AMD EPYC).", "HSE06 single points in our DFT code, from r²SCAN+rVV10's states (143 atoms): 88 s on one H200.", "basin hopping on the learned potentials PET-MAD-XS and PET-MAD-S (1.6), 2 runs (148 atoms): 1,393 to 1,537 s each on 16 vCPUs (AMD EPYC, Intel Xeon).", "r²SCAN+rVV10 relaxations of a coverage's candidates in our DFT code, with other functionals' single points (148 atoms): 4,042 s on 16 vCPUs (AMD EPYC).", "relaxations with a learned potential, and not DFT, 2 runs (148 atoms): 1 s each on one shared H100.", "HSE06 single points in our DFT code, from r²SCAN+rVV10's states (145 atoms): 177 s on one H100.", "a look for atoms to remove, on the learned potential PET-MAD-S (1.6): 80 s on 16 vCPUs (Intel Xeon)."]}